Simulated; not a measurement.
{"stack_from_the_bottom_up": "Mo(110) | Ir(111)", "subject": "The electrical resistance and the adhesion of a clean, sharp join of two conductors, as at the floor of a via in a chip's wiring.", "series": ["Joins of Mo(110) and Ir(111) (what changes is the share of the two first planes' atoms that have changed places)", "Sharp joins of Ir and Mo (what changes is their faces or their orientation, and with those the strains of the match)", "Sharp joins with Mo(110) (what changes is the other conductor, and with it the match of the lattices)", "Sharp joins with Ir(111) (what changes is the other conductor, and with it the match of the lattices)"], "method": {"structure": "Plane-wave PAW r²SCAN in our DFT code, at 0 K, with a smooth cutoff centred on 570 eV and no spin–orbit coupling. The slab has 145 atoms and 97 Å², with vacuum beyond it and a dipole correction. Its crystals share one plane lattice, at which each bulk was relaxed along the normal. Each lead's outer planes keep that bulk's spacing, and the upper ones move as one block. The rest was relaxed with 10 k-points in the plane and 0.2 eV of Gaussian smearing, without spin.", "search": "The learned potentials PET-MAD-XS and PET-MAD proposed forms, in 360 relaxations and short anneals. Those varied each crystal's translation and twin, and the number of each lead's atoms at its face (by whole formula units), which come from or go to its bulk. 2 of 2 independent searches ended within 0.01 J/m² of PET-MAD's lowest. r²SCAN relaxed 7 forms, and the lowest that kept both leads' crystals whole is given. The faces, their terminations and orientation, and the repeat were chosen, and not searched. The interfaces were kept sharp, so mixing and reaction weren't tried.", "resistance": "Landauer transmission at zero bias between two semi-infinite perfect crystals, from plane-wave PAW DFT in our DFT code, in r²SCAN, PBEsol, LAK (the meta-GGA of Lebeda, Aschebrock and Kümmel) and PBEsol+SOC (with spin–orbit coupling), all on one structure. The junction's potential comes from a slab of 290 atoms, with about 15 Å or more of each crystal, k-points that span 38 Å or more, a Gaussian smearing of 0.1 eV and no search for lower electronic states. Each crystal's potential comes from a bulk run of its own. The plane waves fade out smoothly around 570 eV in r²SCAN, 330 eV in PBEsol, 570 eV in LAK and 330 eV in PBEsol+SOC. The conductance per area, G, is averaged over the electrons' energies at 300 K, with the atoms at rest, and is summed over 50 inequivalent k-points in r²SCAN, on a fixed mesh of 12×8. With G₁ and G₂ the perfect crystals' ballistic conductances, the specific resistance is 1/G − (1/G₁ + 1/G₂)/2, a formula that takes the arriving electrons' directions to be randomised. 1 fΩ m² is 10⁻¹⁵ Ω m².", "adhesion": "The work of adhesion parts two materials. A bare lead is left with a perfect, pure face, for which any atoms come from or go to its bulk. Each half keeps the stack's plane lattice, and was shaken and relaxed by r²SCAN, with no search for reconstructions. The energies are single points with 18 k-points and 0.15 eV of smearing, extrapolated to none, each with a search for lower electronic states, which tries other magnetic orders in r²SCAN only. PBEsol and RPBE use r²SCAN's structures, scaled evenly to their own mean volume of the two leads."}, "checks_and_errors": {"resistance": "This method missed its lab check. On sharp joins of 27 pairs of elemental metals, the main method differed from the resistances measured in cold, mostly sputtered multilayers by a factor of 1.8 on average, with 16 too high, and several off by over threefold. A magnet counted by a quarter of the sum of its two spins' resistances. Without the 4 pairs that mix most in those samples the mean factor was 1.6. Where two pairs' measurements differ by over 75%, it ordered them rightly 83% of the time. Through a layer of h-BN it was many orders of magnitude under the one measurement, whose transferred sheet may not have been in clean contact. We found no usable measurement for a conducting liner, a residue or a compound's join. As a second code, SIESTA with TBtrans repeated 88 of our smaller junctions in PBEsol, on the same structures and by the same formula. Of those, 53 had a liner or residue, and 81 were drawn at random. It gave no result on 2 more. It hadn't finished 2 more. Our DFT code's whole resistance differed from SIESTA's by a median 1.9%, and by at most 17%.", "adhesion": "Works of adhesion missed our lab check, on 12 similar pairs, nearly all with Cu. Clean cells at 0 K differed from the measurements, most of which were made hot, by 99% of their size on average (10 too high).", "our_tests_of_these_stacks": "In 12 stacks, longer leads with refined k-points moved the resistance by under 4%, but by 9% through graphene. In eight, denser k-points moved the work by under 1%. Relaxing 4 Å more of each lead moved the work by up to 3%, and the resistance by up to 4% in six joins and by 5, 9 and 21% through three crystalline films. In 12 joins drawn at random, a search of twice the effort from another seed found a form over 0.01 J/m² lower once, by 0.02 J/m². Another orientation can change both values far more.", "limits": "A real join is often rough, mixed or contaminated. A small repeat has no widely spaced misfit dislocations, and fixes the crystals' orientation and strain."}, "layers_in_r²SCAN": {"lower Mo": {"crystal": "bcc", "surface_cells": 14, "principal_strains_in_the_plane_percent": [-0.1, -1.1], "strain_along_the_normal_percent": 0.5}, "upper Ir": {"crystal": "fcc", "surface_cells": 15, "principal_strains_in_the_plane_percent": [1.1, 0.1], "strain_along_the_normal_percent": -0.3, "least_angle_between_its_closest_rows_and_those_of_the_crystal_below_deg": 11}, "atoms_added_to_the_lower_and_the_upper_lead's_perfect_face": [0, 0]}, "resistance": {"by_method": {"r²SCAN": {"specific_resistance_fOhm_m2": 0.972, "conductance_per_fOhm_m2": 0.6005, "perfect_crystal's_ballistic_conductance_per_fOhm_m2": {"lower Mo": 1.17, "upper Ir": 1.89}, "percent_of_channels_reflected": {"lower Mo": 48.5, "upper Ir": 68.2}, "percent_that_must_reflect_for_want_of_a_channel_at_the_same_wavevector_of_this_cell": {"lower Mo": 0.0, "upper Ir": 38.0}, "change_in_the_resistance_on_every_other_k_point_percent": -1.1}, "PBEsol": {"specific_resistance_fOhm_m2": 0.912, "conductance_per_fOhm_m2": 0.6297, "perfect_crystal's_ballistic_conductance_per_fOhm_m2": {"lower Mo": 1.21, "upper Ir": 1.91}, "percent_of_channels_reflected": {"lower Mo": 47.8, "upper Ir": 67.0}, "percent_that_must_reflect_for_want_of_a_channel_at_the_same_wavevector_of_this_cell": {"lower Mo": 0.0, "upper Ir": 37.0}, "change_in_the_resistance_on_every_other_k_point_percent": -0.4}, "LAK": {"specific_resistance_fOhm_m2": 1.05, "conductance_per_fOhm_m2": 0.5675, "perfect_crystal's_ballistic_conductance_per_fOhm_m2": {"lower Mo": 1.13, "upper Ir": 1.85}, "percent_of_channels_reflected": {"lower Mo": 49.7, "upper Ir": 69.3}, "percent_that_must_reflect_for_want_of_a_channel_at_the_same_wavevector_of_this_cell": {"lower Mo": 0.0, "upper Ir": 39.0}, "change_in_the_resistance_on_every_other_k_point_percent": -1.5}, "PBEsol+SOC": {"specific_resistance_fOhm_m2": 0.955, "conductance_per_fOhm_m2": 0.6045, "perfect_crystal's_ballistic_conductance_per_fOhm_m2": {"lower Mo": 1.18, "upper Ir": 1.8}, "percent_of_channels_reflected": {"lower Mo": 49.0, "upper Ir": 66.4}, "percent_that_must_reflect_for_want_of_a_channel_at_the_same_wavevector_of_this_cell": {"lower Mo": 0.0, "upper Ir": 34.0}, "change_in_the_resistance_on_every_other_k_point_percent": 0.1}}, "range_across_methods_as_percent_of_their_mean": 14.1, "what_it_adds_to_a_via_of_10_by_10_nm_in_r²SCAN_ohm": 9.72, "specific_resistance_if_the_join_scattered_every_electron_at_random_from_r²SCAN's_leads_fOhm_m2": 0.693}, "adhesion": {"lower Mo | upper Ir": {"work_of_adhesion_J_m2": {"r²SCAN": 5.22, "PBEsol": 5.44, "RPBE": 4.43}, "work_functions_of_the_parted_faces_in_r²SCAN_eV": {"lower half": 4.56, "upper half": 5.55}}}, "with_copper_for_comparison": {"Cu(111) | Mo(110)": {"specific_resistance_fOhm_m2": {"r²SCAN": 1.46, "PBEsol": 1.39, "LAK": 1.53}, "work_of_adhesion_J_m2": {"r²SCAN": 3.58, "PBEsol": 3.82, "RPBE": 2.85}}, "Cu(111) | Ir(111)": {"specific_resistance_fOhm_m2": {"r²SCAN": 0.486, "PBEsol": 0.488, "LAK": 0.503, "PBEsol+SOC": 0.496}, "work_of_adhesion_J_m2": {"r²SCAN": 3.39, "PBEsol": 3.57, "RPBE": 2.62}}}, "bonds_and_charges_in_r²SCAN": {"lower Mo | upper Ir": {"spacing_of_the_two_first_layers_A": 2.29, "their_ranges_of_heights_A": [0.14, 0.18], "pairs_of_the_two_materials": {"Mo-Ir": {"shortest_A": 2.48, "within_3.43_A": {"per_nm2": 46.3, "mean_A": 2.87}}}, "atoms_at_the_interface": {"lower Mo": {"Mo": {"atoms": 14, "mean_bader_charge_e": 0.32}}, "upper Ir": {"Ir": {"atoms": 15, "mean_bader_charge_e": -0.31}}}}, "the leads' deeper relaxed planes": {"lower Mo": {"Mo": {"atoms": 28, "mean_bader_charge_e": 0.02}}, "upper Ir": {"Ir": {"atoms": 30, "mean_bader_charge_e": 0.0}}}, "net_bader_charge_e_per_nm2": {"lower Mo": 4.9, "upper Ir": -4.9}}, "structure": {"about": "The relaxed slab. Its first 28 atoms and its next 30 are perfect crystal, which the lower and the upper lead continue.", "cell_A": [[8.1712, 0.0, 0.0], [1.4377, 11.8892, 0.0], [0.0, 0.0, 34.0]], "atoms_A": [["Mo", 6.042, 1.698, 8.74], ["Mo", 6.934, 4.246, 8.74], ["Mo", 7.825, 6.794, 8.74], ["Mo", 8.717, 9.341, 8.74], ["Mo", 0.0, 0.0, 8.74], ["Mo", 0.892, 2.548, 8.74], ["Mo", 1.783, 5.095, 8.74], ["Mo", 2.675, 7.643, 8.74], ["Mo", 3.567, 10.191, 8.74], ["Mo", 3.021, 0.849, 8.74], ["Mo", 3.913, 3.397, 8.74], ["Mo", 4.804, 5.945, 8.74], ["Mo", 5.696, 8.492, 8.74], ["Mo", 6.588, 11.04, 8.74], ["Mo", 7.552, 2.123, 6.5], ["Mo", 8.444, 4.671, 6.5], ["Mo", 1.165, 7.218, 6.5], ["Mo", 2.056, 9.766, 6.5], ["Mo", 1.51, 0.425, 6.5], ["Mo", 2.402, 2.972, 6.5], ["Mo", 3.294, 5.52, 6.5], ["Mo", 4.186, 8.068, 6.5], ["Mo", 5.077, 10.615, 6.5], ["Mo", 4.531, 1.274, 6.5], ["Mo", 5.423, 3.822, 6.5], ["Mo", 6.315, 6.369, 6.5], ["Mo", 7.207, 8.917, 6.5], ["Mo", 8.098, 11.465, 6.5], ["Ir", 7.956, 3.281, 24.401], ["Ir", 5.233, 3.281, 24.401], ["Ir", 2.509, 3.281, 24.401], ["Ir", 1.162, 5.659, 24.401], ["Ir", 6.61, 5.659, 24.401], ["Ir", 3.886, 5.659, 24.401], ["Ir", 2.539, 8.036, 24.401], ["Ir", 7.987, 8.036, 24.401], ["Ir", 5.263, 8.036, 24.401], ["Ir", 3.916, 10.414, 24.401], ["Ir", 9.364, 10.414, 24.401], ["Ir", 6.64, 10.414, 24.401], ["Ir", 3.856, 0.903, 24.401], ["Ir", 1.132, 0.903, 24.401], ["Ir", 6.579, 0.903, 24.401], ["Ir", 1.15, 4.077, 26.614], ["Ir", 6.597, 4.077, 26.614], ["Ir", 3.873, 4.077, 26.614], ["Ir", 2.527, 6.454, 26.614], ["Ir", 7.974, 6.454, 26.614], ["Ir", 5.25, 6.454, 26.614], ["Ir", 3.904, 8.832, 26.614], ["Ir", 1.18, 8.832, 26.614], ["Ir", 6.628, 8.832, 26.614], ["Ir", 5.281, 11.21, 26.614], ["Ir", 2.557, 11.21, 26.614], ["Ir", 8.005, 11.21, 26.614], ["Ir", 5.22, 1.699, 26.614], ["Ir", 2.496, 1.699, 26.614], ["Ir", 7.944, 1.699, 26.614], ["Mo", 1.622, 0.366, 15.413], ["Mo", 2.393, 2.901, 15.398], ["Mo", 3.095, 5.454, 15.461], ["Mo", 4.114, 8.076, 15.454], ["Mo", 5.181, 10.676, 15.455], ["Mo", 4.742, 1.387, 15.471], ["Mo", 5.421, 3.938, 15.438], ["Mo", 6.212, 6.449, 15.4], ["Mo", 7.155, 8.903, 15.469], ["Mo", 8.156, 11.378, 15.51], ["Mo", 7.64, 2.04, 15.539], ["Mo", 8.325, 4.671, 15.512], ["Mo", 1.094, 7.237, 15.475], ["Mo", 2.102, 9.752, 15.455], ["Mo", 3.071, 0.836, 13.215], ["Mo", 3.911, 3.4, 13.228], ["Mo", 4.757, 5.97, 13.219], ["Mo", 5.678, 8.529, 13.2], ["Mo", 6.623, 11.059, 13.215], ["Mo", 6.085, 1.703, 13.225], ["Mo", 6.922, 4.243, 13.223], ["Mo", 7.783, 6.792, 13.216], ["Mo", 8.717, 9.335, 13.216], ["Mo", 0.04, -0.011, 13.222], ["Mo", 0.895, 2.538, 13.22], ["Mo", 1.74, 5.088, 13.213], ["Mo", 2.644, 7.631, 13.213], ["Mo", 3.588, 10.174, 13.202], ["Mo", 4.542, 1.282, 10.977], ["Mo", 5.424, 3.828, 10.989], ["Mo", 6.308, 6.372, 10.984], ["Mo", 7.205, 8.918, 10.979], ["Mo", 8.105, 11.462, 10.982], ["Mo", 7.559, 2.119, 10.986], ["Mo", 8.437, 4.671, 10.984], ["Mo", 1.161, 7.22, 10.977], ["Mo", 2.06, 9.766, 10.976], ["Mo", 1.518, 0.422, 10.981], ["Mo", 2.403, 2.966, 10.987], ["Mo", 3.283, 5.513, 10.975], ["Mo", 4.18, 8.065, 10.968], ["Mo", 5.085, 10.622, 10.967], ["Ir", 3.737, 0.842, 17.723], ["Ir", 1.065, 0.955, 17.803], ["Ir", 6.537, 0.925, 17.731], ["Ir", 5.202, 3.201, 17.822], ["Ir", 2.532, 3.335, 17.837], ["Ir", 7.984, 3.304, 17.813], ["Ir", 6.702, 5.582, 17.754], ["Ir", 4.014, 5.653, 17.773], ["Ir", 1.229, 5.658, 17.702], ["Ir", 8.061, 7.992, 17.771], ["Ir", 5.384, 8.014, 17.69], ["Ir", 2.551, 8.013, 17.656], ["Ir", 9.35, 10.421, 17.788], ["Ir", 6.663, 10.423, 17.685], ["Ir", 3.842, 10.369, 17.652], ["Ir", 5.198, 1.654, 20.013], ["Ir", 2.483, 1.691, 19.997], ["Ir", 7.922, 1.684, 20.041], ["Ir", 6.609, 4.043, 20.008], ["Ir", 3.905, 4.085, 20.016], ["Ir", 1.175, 4.069, 20.038], ["Ir", 8.004, 6.438, 19.995], ["Ir", 5.298, 6.47, 19.993], ["Ir", 2.575, 6.448, 19.984], ["Ir", 1.188, 8.825, 19.982], ["Ir", 6.637, 8.841, 19.991], ["Ir", 3.925, 8.822, 19.957], ["Ir", 2.546, 11.209, 19.977], ["Ir", 7.986, 11.206, 20.017], ["Ir", 5.272, 11.188, 19.974], ["Ir", 6.575, 2.483, 22.223], ["Ir", 3.859, 2.484, 22.216], ["Ir", 1.138, 2.486, 22.223], ["Ir", 7.974, 4.864, 22.219], ["Ir", 5.255, 4.871, 22.216], ["Ir", 2.531, 4.874, 22.219], ["Ir", 1.19, 7.241, 22.204], ["Ir", 6.644, 7.248, 22.209], ["Ir", 3.913, 7.248, 22.203], ["Ir", 2.558, 9.616, 22.196], ["Ir", 8.008, 9.62, 22.209], ["Ir", 5.273, 9.617, 22.203], ["Ir", 2.482, 0.101, 22.207], ["Ir", 7.935, 0.103, 22.219], ["Ir", 5.196, 0.098, 22.219]]}, "run_times": ["r²SCAN relaxation of a bulk crystal, in our DFT code, 2 runs (1 atoms): 5 to 6 s each on 8 vCPUs (AMD EPYC).", "r²SCAN relaxation of the bulk crystals on their common plane lattice, in our DFT code (1 atoms): 53 s on 16 vCPUs (AMD EPYC).", "search for the stack's forms with the learned potentials PET-MAD-XS and PET-MAD, 2 runs (145 atoms): 658 to 772 s each on 16 vCPUs (AMD EPYC).", "r²SCAN relaxation of the stack, in our DFT code, 7 runs (144 to 146 atoms): 42 to 50 s each on one H200.", "r²SCAN single point of a strained bulk crystal, in our DFT code, 2 runs (1 atoms): 34 to 61 s each on 16 vCPUs (AMD EPYC).", "r²SCAN single point, in our DFT code, 3 runs (70 to 145 atoms): 46 to 109 s each on one H200.", "r²SCAN relaxation of one of the parted halves, in our DFT code, 2 runs (70 to 75 atoms): 12 to 15 s each on one H200.", "PBEsol relaxation of a bulk crystal, in our DFT code, 2 runs (1 atoms): 5 to 7 s each on 8 vCPUs (AMD EPYC).", "PBEsol single point, in our DFT code, 3 runs (70 to 145 atoms): 26 to 56 s each on one H200.", "RPBE relaxation of a bulk crystal, in our DFT code, 2 runs (1 atoms): 5 to 7 s each on 8 vCPUs (AMD EPYC).", "RPBE single point, in our DFT code, 3 runs (70 to 145 atoms): 25 to 54 s each on one H200.", "r²SCAN transmission in our DFT code (290 atoms): 210 s on one H200.", "PBEsol transmission in our DFT code (290 atoms): 182 s on one H200.", "LAK transmission in our DFT code (290 atoms): 213 s on one H200.", "PBEsol+SOC transmission in our DFT code (290 atoms): 776 s on one H200."]}